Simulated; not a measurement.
{"material": "amorphous SiO₂/largely crystalline HfO₂ with an oxide layer of Yb", "family": "dipole layers between amorphous silica and largely crystalline hafnia", "design": {"dopant": "Yb", "codopant": null, "share": 50}, "added_cations_1e14_per_cm2": {"Yb": 7.26}, "method": "Learned potentials made this structure. NEP89 quenched the two films, and PET-MAD relaxed them, and then, with every mass set to 25 u, melted the middle of the stack at 5000 K, held it at 3200 K for 4.5 ps, cooled it to 1400 K in 9 ps and then to 100 K, and relaxed it. r²SCAN in VASP at 420 eV (PAW, Γ point, dipole correction) then relaxed it for up to 12 steps, towards 0.12 eV/Å. Atoms tagged 0 stayed where the potentials put them, and those tagged 2 moved as one body. A threshold shift is the vacuum step of a blank, which is the same stack with a layer of HfO₂, less this stack's. The learned potential is poor for open 4f shells, so it melted Lu in place of Yb, and only the DFT relaxation tells the two apart. There Yb is trivalent, with its 4f electrons held in the core, so their levels are left out of the gap. Our DFT code has no PAW file of Eu, Gd or Yb with 4f in the core, so VASP calculated these cells. The undoped ones are our DFT code's.", "check_against_measurements": "This method missed its check: for six elements, differences between mean shifts were 0.32 V off, where 0.25 was allowed and predicting no change gives 0.44. That supports a large change's direction, and not its size. The other quantities are unchecked. No measured shift was compared for Yb.", "limits": "There is no silicon channel, gate metal or fixed charge, and the layer was put at the interface by hand. The potentials have no explicit long-range electrostatics. PET-MAD's energies favour large dipoles more than r²SCAN's do, so it probably exaggerates differences between layers. The slab's free faces can set its gap. The melt's height is fixed by an assumed volume for each oxide, which the added thickness mostly repeats.", "note": "This is one small glass. Its step scatters from glass to glass by 0.6 to 1.2 V, depending on the layer, so only the mean of many is a prediction. A state's shares are of its weight inside VASP's PAW spheres, and another division would give other shares.", "zero_of_the_shifts": "The blank only adds HfO₂ to HfO₂, which should shift nothing, yet its vacuum step lies 0.26 ± 0.05 V from that of the stack with no layer, for an unknown cause. So the zero of these shifts is unsure by about that much, and those from the blank were mostly more negative than the measured ones.", "threshold_shift_of_all_cells_V": {"mean": -0.272, "standard_error": 0.088, "cells": 127, "mean_from_the_stack_with_no_layer": -0.004}, "r2SCAN": {"vacuum_step_hafnia_less_silica_eV": -0.692, "slab_gap_eV": 4.182, "highest_filled_state_shares": {"O": 0.91, "Si": 0.0, "Hf": 0.03, "Yb": 0.05}, "lowest_empty_state_shares": {"O": 0.15, "Si": 0.0, "Hf": 0.85, "Yb": 0.0}, "threshold_shift_V": -0.574, "largest_force_left_eV_per_angstrom": 0.226, "dopants": {"Yb": {"effective_coordination_number": 5.42, "oxygen_bond_angstrom": 2.2, "share_of_its_oxygens_on_Si": 0.53, "share_of_its_oxygens_on_Hf": 0.53}}, "Si_O_Si_bridges": 39, "oxygens_on_one_Si": 18, "O_O_bonds": 0}, "structure_from_the_learned_potentials": {"cell_angstrom": [10.5, 10.5, 29.0], "elements": "O O Si O O O O O O Si Si O Si Si Si O O O Si O O O Si O O O Si Si O O Si O O O Si O Si O O Si O O O O O Si O Si O Si Si O O Si Si Si O O O O O Si O O O O Si Si O O O O Hf O O Hf Hf O O Hf O O O Hf O O O O O O O O O Hf O O O Hf Hf O O Hf O Hf O O Hf O Hf O Hf O O O Hf O Hf Hf O O O O O Hf Hf O Hf Hf Hf Hf O O O O O O Hf O O O O Hf O O O Yb O O Yb O Yb O Yb O O O Yb O Yb Yb O O Yb O", "tags": "01111011100000101111101111100001011011100010001001100011011011101101010121122121111122211211222211222111122221212111122222112112111111221122222211111111111111111111", "positions_angstrom": [[4.499, 5.243, 8.019], [2.076, 2.678, 9.557], [5.554, 1.254, 13.206], [6.476, 5.873, 12.594], [3.225, 9.304, 12.186], [5.368, 9.921, 7.848], [0.045, 5.229, 13.655], [1.066, 9.955, 9.756], [9.804, 5.401, 10.933], [0.792, 3.009, 8.669], [7.914, 2.068, 6.395], [8.447, 5.785, 8.528], [2.76, 0.124, 5.654], [0.438, 2.083, 5.884], [9.139, 6.425, 9.86], [2.792, 8.955, 5.241], [9.269, 0.533, 15.936], [10.263, 7.468, 9.341], [10.347, 9.24, 13.048], [7.926, 7.177, 10.73], [0.041, 8.479, 11.648], [0.823, 3.657, 5.5], [4.523, 9.358, 11.307], [6.197, 1.099, 9.872], [8.911, 9.606, 9.812], [9.494, 3.251, 12.304], [2.592, 3.403, 10.943], [3.788, 9.513, 8.042], [1.086, 4.467, 7.95], [6.609, 2.054, 5.39], [2.963, 7.455, 6.072], [3.339, 4.803, 10.505], [4.731, 3.863, 5.764], [7.617, 3.328, 10.407], [4.64, 4.913, 9.568], [4.02, 1.155, 5.236], [0.207, 7.512, 15.555], [5.936, 5.835, 15.631], [1.511, 6.528, 15.788], [8.201, 5.135, 7.071], [9.337, 1.757, 5.642], [6.716, 5.608, 6.502], [8.539, 1.183, 11.52], [8.079, 3.522, 7.099], [2.84, 0.066, 7.274], [6.01, 0.874, 8.264], [5.646, 6.039, 10.073], [5.057, 2.26, 5.922], [9.622, 5.495, 6.301], [8.973, 2.594, 10.878], [6.203, 2.587, 10.618], [3.342, 8.028, 7.549], [1.396, 0.926, 5.194], [5.08, 5.308, 6.49], [0.206, 1.283, 16.322], [10.465, 4.624, 12.218], [7.493, 1.018, 7.585], [0.515, 0.245, 12.934], [9.222, 7.547, 19.676], [1.676, 6.366, 6.089], [5.207, 3.42, 9.724], [6.441, 6.721, 11.275], [10.017, 2.776, 9.664], [4.261, 6.503, 5.691], [3.895, 9.634, 9.766], [8.762, 9.591, 13.234], [0.707, 5.04, 6.438], [10.361, 8.959, 10.039], [0.707, 1.94, 7.466], [1.362, 3.985, 11.776], [5.08, 1.998, 7.535], [5.856, 2.592, 12.225], [8.993, 4.735, 22.267], [9.338, 6.704, 15.45], [5.429, 7.591, 19.392], [3.742, 2.148, 23.372], [7.242, 2.149, 23.374], [3.755, 8.188, 17.073], [5.491, 6.098, 23.747], [9.057, 9.031, 18.388], [1.946, 1.75, 20.06], [7.219, 5.092, 18.186], [8.985, 5.066, 20.136], [7.24, 6.456, 19.645], [0.238, 8.872, 21.991], [8.994, 3.293, 23.796], [3.741, 8.871, 21.988], [8.634, 4.192, 16.132], [5.399, 3.052, 15.975], [3.746, 6.149, 21.788], [7.636, 7.58, 17.733], [2.052, 5.114, 20.168], [7.236, 8.87, 21.989], [8.986, 9.984, 22.274], [7.24, 6.151, 21.788], [8.987, 0.849, 23.746], [0.101, 8.405, 16.932], [3.385, 5.702, 15.932], [5.489, 9.987, 22.277], [7.246, 3.621, 21.98], [1.991, 3.29, 23.79], [0.121, 1.205, 19.69], [5.476, 5.134, 20.133], [5.187, 9.285, 18.143], [10.454, 2.072, 17.755], [0.242, 6.152, 21.787], [5.494, 4.737, 22.265], [5.49, 0.852, 23.753], [0.238, 7.394, 23.377], [5.033, 0.318, 16.741], [3.74, 7.395, 23.377], [0.468, 9.933, 18.826], [8.986, 8.539, 23.801], [5.565, 2.373, 19.974], [3.671, 2.047, 16.048], [3.833, 5.292, 14.114], [0.345, 6.133, 19.589], [0.24, 2.148, 23.37], [1.989, 6.095, 23.743], [3.744, 3.619, 21.978], [1.99, 0.849, 23.744], [0.238, 0.9, 21.787], [8.945, 2.288, 19.971], [7.221, 1.14, 19.678], [7.236, 7.395, 23.378], [7.286, 10.171, 18.036], [7.712, 5.985, 16.392], [1.989, 9.982, 22.272], [2.006, 9.069, 17.684], [3.724, 6.3, 19.599], [3.357, 10.044, 18.83], [5.532, 10.307, 20.019], [4.003, 5.37, 17.878], [3.754, 2.384, 18.026], [3.748, 0.9, 21.789], [1.99, 8.538, 23.799], [3.84, 1.321, 19.719], [0.042, 5.174, 17.9], [7.237, 0.901, 21.79], [0.242, 3.62, 21.976], [5.487, 8.542, 23.806], [1.994, 4.734, 22.265], [8.99, 6.097, 23.745], [5.492, 3.295, 23.792], [0.242, 2.359, 15.078], [5.466, 3.732, 18.28], [0.497, 8.462, 14.293], [2.547, 3.85, 15.965], [6.941, 1.146, 16.3], [8.853, 10.238, 20.098], [5.661, 4.534, 13.989], [1.942, 7.47, 19.062], [7.676, 9.72, 11.384], [4.286, 1.437, 14.151], [5.756, 8.257, 11.329], [7.228, 2.352, 17.991], [0.27, 4.494, 15.629], [5.519, 0.02, 12.084], [2.033, 0.334, 11.401], [9.236, 1.326, 13.714], [1.645, 0.458, 16.454], [3.208, 2.118, 11.657], [8.965, 3.706, 18.337], [6.958, 1.187, 14.07]]}, "structure_after_r2SCAN": {"cell_angstrom": [10.5, 10.5, 29.0], "elements": "O O Si O O O O O O Si Si O Si Si Si O O O Si O O O Si O O O Si Si O O Si O O O Si O Si O O Si O O O O O Si O Si O Si Si O O Si Si Si O O O O O Si O O O O Si Si O O O O Hf O O Hf Hf O O Hf O O O Hf O O O O O O O O O Hf O O O Hf Hf O O Hf O Hf O O Hf O Hf O Hf O O O Hf O Hf Hf O O O O O Hf Hf O Hf Hf Hf Hf O O O O O O Hf O O O O Hf O O O Yb O O Yb O Yb O Yb O O O Yb O Yb Yb O O Yb O", "tags": "01111011100000101111101111100001011011100010001001100011011011101101010121122121111122211211222211222111122221212111122222112112111111221122222211111111111111111111", "positions_angstrom": [[4.499, 5.243, 8.019], [2.018, 2.662, 9.635], [5.45, 1.368, 13.141], [6.557, 6.041, 12.579], [3.102, 9.454, 12.14], [5.368, 9.921, 7.848], [-0.139, 5.43, 13.55], [1.03, 10.075, 9.621], [9.75, 5.55, 10.853], [0.792, 3.009, 8.669], [7.914, 2.068, 6.395], [8.447, 5.785, 8.528], [2.76, 0.124, 5.654], [0.438, 2.083, 5.884], [9.094, 6.562, 9.788], [2.792, 8.955, 5.241], [9.137, 0.705, 16.026], [10.182, 7.608, 9.205], [10.285, 9.426, 12.878], [7.856, 7.341, 10.605], [-0.042, 8.625, 11.499], [0.823, 3.657, 5.5], [4.432, 9.433, 11.309], [6.158, 1.125, 9.865], [8.854, 9.769, 9.683], [9.376, 3.386, 12.197], [2.52, 3.522, 10.978], [3.788, 9.513, 8.042], [1.086, 4.467, 7.95], [6.609, 2.054, 5.39], [2.963, 7.455, 6.072], [3.239, 4.896, 10.446], [4.731, 3.863, 5.764], [7.532, 3.413, 10.256], [4.584, 4.946, 9.57], [4.02, 1.155, 5.236], [0.069, 7.808, 15.4], [5.679, 6.19, 15.447], [1.315, 6.742, 15.58], [8.201, 5.135, 7.071], [9.337, 1.757, 5.642], [6.716, 5.608, 6.502], [8.418, 1.307, 11.429], [8.079, 3.522, 7.099], [2.84, 0.066, 7.274], [6.01, 0.874, 8.264], [5.622, 6.027, 10.105], [5.057, 2.26, 5.922], [9.622, 5.495, 6.301], [8.886, 2.704, 10.778], [6.148, 2.642, 10.559], [3.342, 8.028, 7.549], [1.396, 0.926, 5.194], [5.08, 5.308, 6.49], [-0.013, 1.654, 16.229], [10.349, 4.76, 12.145], [7.493, 1.018, 7.585], [0.401, 0.449, 12.722], [8.98, 8.079, 19.338], [1.676, 6.366, 6.089], [5.072, 3.424, 9.716], [6.416, 6.83, 11.231], [9.967, 2.84, 9.599], [4.261, 6.503, 5.691], [3.854, 9.698, 9.744], [8.694, 9.742, 13.097], [0.707, 5.04, 6.438], [10.301, 9.107, 9.89], [0.707, 1.94, 7.466], [1.252, 4.107, 11.74], [5.08, 1.998, 7.535], [5.807, 2.681, 12.154], [8.725, 5.28, 22.014], [9.14, 7.12, 15.248], [5.194, 8.06, 19.18], [3.474, 2.694, 23.119], [6.974, 2.695, 23.121], [3.525, 8.741, 16.929], [5.223, 6.643, 23.494], [8.807, 9.587, 18.041], [1.675, 2.222, 19.815], [6.966, 5.621, 17.965], [8.72, 5.612, 19.91], [7.024, 6.999, 19.391], [-0.03, 9.417, 21.738], [8.726, 3.838, 23.543], [3.473, 9.416, 21.734], [8.335, 4.644, 15.943], [5.163, 3.4, 15.756], [3.478, 6.695, 21.535], [7.38, 8.092, 17.441], [1.783, 5.628, 19.928], [6.968, 9.415, 21.736], [8.718, 10.529, 22.021], [6.972, 6.696, 21.535], [8.719, 1.395, 23.493], [-0.012, 8.734, 16.75], [3.141, 5.872, 15.624], [5.221, 10.533, 22.024], [6.978, 4.166, 21.727], [1.723, 3.836, 23.537], [-0.156, 1.708, 19.46], [5.183, 5.617, 19.88], [4.928, 9.754, 18.022], [10.242, 2.634, 17.54], [-0.026, 6.697, 21.534], [5.226, 5.283, 22.012], [5.222, 1.398, 23.5], [-0.03, 7.94, 23.124], [4.734, 0.806, 16.671], [3.472, 7.941, 23.124], [0.184, 10.487, 18.5], [8.718, 9.084, 23.548], [5.304, 2.862, 19.726], [3.408, 2.323, 15.892], [3.709, 5.44, 13.833], [0.076, 6.664, 19.352], [-0.028, 2.693, 23.117], [1.721, 6.641, 23.49], [3.476, 4.165, 21.725], [1.722, 1.394, 23.49], [-0.03, 1.446, 21.534], [8.68, 2.793, 19.756], [6.958, 1.641, 19.462], [6.968, 7.94, 23.125], [6.983, 10.65, 17.837], [7.466, 6.461, 16.158], [1.721, 10.528, 22.018], [1.796, 9.514, 17.542], [3.463, 6.742, 19.343], [3.085, 10.499, 18.736], [5.278, 10.814, 19.838], [3.716, 5.817, 17.607], [3.501, 2.871, 17.795], [3.48, 1.446, 21.536], [1.722, 9.084, 23.546], [3.568, 1.82, 19.485], [-0.23, 5.65, 17.701], [6.969, 1.446, 21.537], [-0.026, 4.166, 21.723], [5.219, 9.087, 23.552], [1.726, 5.28, 22.012], [8.722, 6.643, 23.492], [5.224, 3.84, 23.538], [-0.132, 2.627, 14.907], [5.218, 4.219, 18.043], [0.476, 8.724, 14.138], [2.263, 4.096, 15.704], [6.616, 1.594, 16.164], [8.606, 10.745, 19.825], [5.567, 4.736, 13.92], [1.698, 7.97, 18.902], [7.597, 9.827, 11.248], [4.201, 1.552, 14.097], [5.659, 8.329, 11.283], [6.987, 2.847, 17.785], [-0.003, 4.77, 15.524], [5.438, 0.092, 12.069], [1.987, 0.515, 11.253], [9.08, 1.451, 13.584], [1.512, 0.973, 16.283], [3.161, 2.278, 11.728], [8.676, 4.22, 18.164], [6.866, 1.333, 13.997]]}, "run_times": ["melt and quench of 2 cells with the learned potential PET-MAD, 64 runs (164 atoms): 2,050 to 5,884 s each on 4 vCPUs (AMD EPYC, Intel Xeon).", "r²SCAN relaxation in VASP, 128 runs (164 atoms): 921 to 14,231 s each on 16 vCPUs (AMD EPYC, Intel Xeon).", "HSE06 single point in VASP, 4 runs (164 atoms): 1,206 to 1,840 s each on 16 vCPUs (AMD EPYC)."]}